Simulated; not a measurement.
{"formula": "Y4Al2O9", "space_group": "P2_1/c", "property": "point defect", "of": {"defect": "N on O's site", "site": ["O", "4e", 0.4334, 0.2391, 0.6163]}, "method": {"name": "r²SCAN supercell at one k-point, searched from several starting structures in PBEsol, relaxed in VASP, given its energies by single points in our DFT code, corrected for its size, and set against HSE06's band edges", "program": "VASP 6.6.1 for the supercells' structures, with our DFT code for their energies, our DFT code for the band edges and the permittivity, and pydefect 0.10.1 for the correction", "known_error": "Twenty-four acceptors' levels were 0.26 eV from measured ones on average, and mostly too deep; formation energies were 0.5 eV off for Schottky and Frenkel pairs, nearly all in halides, and a like calculation of neutral oxygen vacancies was 0.8 eV off. All those tests but the oxygen vacancies' had VASP's energies for the supercells, and not our DFT code's. The cells weren't relaxed again in our DFT code, which would usually change the energies only slightly. A capture's relaxation and emission peak are more sensitive to that."}, "notes": ["The remaining notes are on the crystal's structure and ground state.", "The gap in r²SCAN is typically 20 to 30% too narrow, by our tests."], "caution": "Some of these results are doubtful; see the notes after them.", "structure": {"cell": {"a": 7.373, "b": 10.47, "c": 11.136, "beta": 108.53}, "sites": [["Y", "4e", 0.0232, 0.0956, 0.3064], ["Y", "4e", 0.1624, 0.621, 0.5845], ["Y", "4e", 0.3394, 0.1272, 0.9382], ["Y", "4e", 0.476, 0.6098, 0.2146], ["Al", "4e", 0.217, 0.1798, 0.6277], ["Al", "4e", 0.3459, 0.6777, 0.886], ["O", "4e", 0.0738, 0.2349, 0.4807], ["O", "4e", 0.0777, 0.506, 0.3932], ["O", "4e", 0.2115, 0.0171, 0.653], ["O", "4e", 0.2107, 0.7366, 0.2526], ["O", "4e", 0.2309, 0.2387, 0.2687], ["O", "4e", 0.304, 0.5185, 0.8389], ["O", "4e", 0.3628, 0.731, 0.0378], ["O", "4e", 0.4334, 0.2391, 0.6163], ["O", "4e", 0.436, 0.5074, 0.608]], "relaxed_in": "r²SCAN", "starting_structure": "a measured one from the Crystallography Open Database"}, "values": {"host_band_gap_eV": 6.04, "stable_charges": null, "transition_levels": [{"charges": "+3/+2", "above_valence_band_eV": null, "below_conduction_band_eV": null}, {"charges": "+2/+1", "above_valence_band_eV": null, "below_conduction_band_eV": null}, {"charges": "+1/0", "above_valence_band_eV": null, "below_conduction_band_eV": null}, {"charges": "0/-1", "above_valence_band_eV": 2.4, "below_conduction_band_eV": 3.64}], "formation_energy_with_fermi_level_at_valence_band_top_eV": {"+3": null, "+2": null, "+1": null, "0": 2.7, "-1": 5.1}, "formation_energy_with_fermi_level_in_mid_gap_eV": 2.08, "growth_for_these_energies": {"favours_the_defect": "most", "chemical_potentials_from_elements_at_0_K_eV": {"N": -1.03, "O": -4.19}, "in_equilibrium_with": ["the phases into which the crystal would decompose, in its place", "N₂ gas at 1000 K and 1 bar", "solid Y₂O₃ from the Materials Project", "solid YAlO₃ from the Materials Project", "solid AlN from the Materials Project"]}, "unpaired_electrons": {"+3": null, "+2": null, "+1": 0, "0": 1, "-1": 0}, "capture_of_a_carrier": {"charge_before": 0, "captures": "electron", "zero_phonon_line_eV": 3.64, "relaxation_energy_eV": 1.36, "mean_phonon_energy_meV": 64, "huang_rhys_factor": null, "classical_barrier_to_nonradiative_capture_eV": null, "emission_peak_if_radiative_eV": 2.27, "emission_width_at_300_K_eV": 0.76}}, "ground_state": {"method": "r²SCAN", "program": "our DFT code", "energy_above_hull_meV_per_atom": 20, "magnetic_order": "none"}, "notes_on_the_results": {"notes": ["Charges from +3 to −1 were calculated, in a supercell of 120 atoms whose images lie 11.2 Å apart. There, at one mean-value k-point, away from Γ, VASP relaxed 17 defect structures with PBEsol, and then, with r²SCAN, the best at each charge that the defect held. A relaxation stops, often at its first step in the second functional, once it is predicted to gain under 4 meV more in the first or 8 meV in the second, and that gain is counted. One that runs out of steps may have up to 50 meV left. The size correction (after Kumagai and Oba) uses a static permittivity of 11.9 to 15.7 by axis. Of three sites it is on the one that is lowest at a charge of −1, by 0.08 and 0.09 eV in PBEsol. Its other charges were started only there, and on another site its levels may differ. Of the nine sites that O has, only three were calculated.", "Aligned by the mean electrostatic potential, HSE06's valence-band top lies 0.78 eV below r²SCAN's, and its conduction-band bottom 0.23 eV above r²SCAN's, whose gap is 5.03 eV with the supercell's settings. Unless it is said below, a deep level stays put while those edges move, so its depth changes by that edge's shift.", "The formation energies and levels are from single points in our DFT code with r²SCAN, at the same k-point, on the structures that VASP relaxed: the perfect cell's and the defect's at charges of +3, +2, +1, 0 and −1. The elements' energies are our DFT code's too, as the chemical potentials are. The structures, the spins, the orbitals that decide which states count and the relaxation that follows a capture are VASP's. So are r²SCAN's own gap and band edges above, and the energy by which the perfect crystal traps a carrier, which therefore compares only roughly with the energies here.", "At a charge of −1, it has 2 Al at 1.77 Å and 2 Y at 2.23 to 2.27 Å, where O had 2 Al at 1.76 Å and 2 Y at 2.35 to 2.39 Å. At a charge of 0, with one unpaired electron and 63% of the atoms' spin on one N, it has 2 Al at 1.81 Å and 2 Y at 2.38 to 2.46 Å, where O had 2 Al at 1.76 Å and 2 Y at 2.35 to 2.39 Å. At a charge of +2, with one unpaired electron and 56% of the atoms' spin on one N, it has 1 O at 1.42 Å, 2 Al at 1.89 Å and 1 Y at 2.58 Å, where O had 2 Al at 1.76 Å and 2 Y at 2.35 to 2.39 Å (of which 1 Y is now 2.64 Å away), and lies 0.3 Å off the site, and one O atom has moved 1.1 Å towards the defect's site. At a charge of +3, it has 2 O at 1.41 to 1.58 Å, 1 Al at 1.95 Å and 1 Y at 2.34 Å, where O had 2 Al at 1.76 Å and 2 Y at 2.35 to 2.39 Å (of which 1 Y is now 3.05 Å away and 1 Al is now 2.11 Å away), and lies 0.8 Å off the site, and one O atom has moved 1.1 Å towards the defect's site.", "These energies put the crystal 20 meV per atom above its competing phases of other formulas, which is within the functional's error, so it is taken as level with them, which narrows the chemical potentials' range or fixes them.", "At a charge of 0 the defect can capture an electron from the conduction-band bottom, which frees 3.64 eV. The atoms then move, by 2.3 amu^½ Å in mass-weighted distance, and give 1.36 eV to phonons, so the emission peaks at 2.27 eV. Of that relaxation, 0.37 eV is the correction for the cell's size, mostly for the ions' polarisation beyond it. The motion and its forces are only those within the cell. By the forces that set off that motion, the phonons' mean energy is 64 meV. That makes the band 0.70 eV wide at half its height in the cold, and 0.76 eV at 300 K. The classical barrier to capture and the Huang–Rhys factor are too sensitive to the small forces that were left on the initial structure to be given. Any error in HSE06's gap passes into these energies. Stiff modes rule the phonons' mean energy, so a Huang–Rhys factor made from it would be a lower bound. The electron is taken from its band's edge, though by this method it first traps itself in this crystal, by perhaps 0.40 eV, which would lower the zero-phonon line by as much. In our tests in GaN, this method's emission peaks were 0.15 to 0.9 eV too low.", "The closed shell at a charge of +1 came out unstable beside a stable open one, from whose structure it wasn't started. So a lower form or spin of it may have been missed, and its energy and levels aren't settled.", "These numbers aren't settled, and are only for information. With the Fermi level at the valence-band top, the formation energy came out at 1.17 eV at a charge of +1.", "N₂ and O₂ are taken as no richer than at 1000 K and 1 bar, and all else is at 0 K. With the Fermi level near enough to the valence-band top, or less than 0.94 eV below the conduction-band bottom, its energy is below zero, so it would form until it had pushed the Fermi level back.", "By this method, the last hole at a charge of +3 is bound hardly more deeply, if at all, than one that traps itself in the perfect crystal, which gains 0.98 eV with its self-interaction avoided. So it may belong or pass to the host, and that charge may not be stable. Its structure at a charge of +1 isn't described here, and may differ by bonds that are broken or made. No charge more positive than +3 was calculated, though it may reach one, so a level may be missing, and the formation energy too high. Only the nearest neighbours are listed, so longer bonds may be left out. HSE06 often makes so wide a gap too narrow, by a few tenths of an eV or, in the widest, by over 2 eV, so levels may lie further from one edge or both than is given, and one just inside the true gap may be missed. The edges' error also passes into the formation energies of charged states, and of those with a shallow or localised carrier.", "With two or more holes, this defect may have a lower structure than the search found, since the atoms around it can then bond or move in more ways than were tried. So the values that this is likeliest to change aren't given, and the others are for the structures that were found."]}, "run_times": {"this_property": ["Our DFT code, r²SCAN single point, 7 runs: from 19 s (60 atoms, 12 k-points) to 6.8 min (120 atoms, 1 k-point, spin-polarised, charged cell) on 4 vCPUs, summing to 16 min.", "Our DFT code, HSE06 single point with band energies (60 atoms, 6 k-points, bands at 1 k-point): 3.1 min on 32 vCPUs (AMD EPYC).", "Our DFT code, r²SCAN single point with band energies (60 atoms, 24 k-points, bands at 4 k-points): 19 s on 16 vCPUs (AMD EPYC).", "Our DFT code, r²SCAN DFPT Γ-point phonons, permittivity and Born charges with their ground state (60 atoms, 12 k-points, further k-points of its own for the field's response): 4.7 min on 16 vCPUs (AMD EPYC).", "pydefect, finite-size charge corrections, 20 runs: 2 to 5 s each on 4 vCPUs, summing to 56 s.", "Its runs, timed or not, include those on the perfect crystal, and any on an element, but not those behind its hull of competing phases."]}}